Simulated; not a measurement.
{"subject": "Segregation of Al in place of Ni to the (011) twin boundary of NiSi (MnP type)", "series": ["Guests in place of Ni at the (011) twin boundary of NiSi (MnP type), in which the guest changes", "Al in place of Ni at the grain boundaries of NiSi (MnP type), in which the boundary changes"], "method": "Plane-wave PAW r²SCAN, at a cutoff of 480 eV, with no spin–orbit coupling, zero-point energy or entropy. The periodic cell has 160 sites and one guest for every 0.66 nm² of the boundary, 8.3 Å from its images. Its size is fixed, and its second boundary, whose atoms are held, is 14.4 Å away. The learned potential PET-MAD proposed forms at the boundary from 36 starts. r²SCAN relaxed 4 of those forms, mostly the likeliest to be lowest. The perfect crystal, in a cell of 96 sites, was searched likewise. Throughout, the perfect crystal included, the guest replaces one Ni atom. It may prefer another sort of site, which isn't compared here. A guest beside a vacancy wasn't tried, and a large one may lie lower there. Relaxations ran to 0.015 eV/Å, looser than the program's default, on 6 k-points with a Gaussian smearing of 0.25 eV. Each energy is a single point on 31 k-points, at a smearing of 0.15 eV, with a search for lower electronic states, extrapolated to no smearing. In those the program solves a few k-points and interpolates to the rest, which isn't its default, and the search's trials take a coarser mesh. The other cells' meshes are about as dense. The other methods are such single points on r²SCAN's lowest structures, scaled to their own volume of NiSi: PBEsol (360 eV, lengths × 0.9978) and RPBE (360 eV, lengths × 1.0162). Neighbours are an element's atoms up to 1.25 times as far as its nearest. A segregation energy is a form's energy less that of the guest's lowest form in the perfect crystal, so a negative one means that the boundary binds it. Whether the guest would dissolve or precipitate isn't tested.", "known_errors": "In our tests on 6 cases in conducting compounds, twice the area moved the lowest segregation energy by 0.03 eV on average (3% of the mean size, and at most 0.05 eV), and the change in the work of separation by 0.02 eV on average (2% of the mean size, and at most 0.03 eV). Harder searches on other potentials found a form over 0.05 eV lower, in the bulk or at the boundary, in 1 of 20 random cases, and on the faces in 1 of 20. The wider cells were of NiAl, RuAl and TiN, the searches were in those, ZrN and TaN, and neither had a silicide or an antisite.", "lab_check": "Too few measurements could be compared to pass or fail our segregation energies in conducting compounds. Against the only one, a loosely measured free energy in NiAl, r²SCAN bound the guest too strongly, by 438% of the measured size.", "clean_boundary": {"method": "r²SCAN", "crystal": "MnP type", "disorientation_deg": 62.13, "energy_J_m2": 0.279, "excess_volume_A": 0.04, "work_of_separation_J_m2": 3.16, "roomiest_hole_radius_A": 1.95, "roomiest_hole_radius_in_the_bulk_A": 1.93, "repeat_in_coincidence_cells": 1, "found_by": "A search of 854 trials on interatomic potentials, ranked by the learned PET-MAD, varied the grains' slide, the boundary's number of atoms and its repeat, at the crystal's composition. r²SCAN relaxed the lowest candidates, and this is the lowest of those that ended soundly, or the simplest that ties with it."}, "in_the_perfect_crystal": [{"form": "in place of Ni", "r²SCAN": {"site_without_the_guest": {"neighbours": "6 Si at a mean 2.34 Å and 4 Ni at a mean 2.67 Å", "Voronoi_volume_A3": 11.5}, "guest_to_neighbours_A": {"Si": [2.42, 2.5, 2.5, 2.51, 2.51, 2.54], "Ni": [2.54, 2.61, 2.61, 2.66]}, "guest_Voronoi_volume_A3": 12.9, "largest_move_of_the_host_A": 0.18, "guest_Bader_charge_e": 2.12}}], "at_the_boundary": [{"form": "in place of Ni, on the plane (the roomiest site)", "such_places_per_nm2": 6.02, "r²SCAN": {"site_without_the_guest": {"neighbours": "6 Si at a mean 2.39 Å and 5 Ni at a mean 2.74 Å", "Voronoi_volume_A3": 12.0}, "guest_to_neighbours_A": {"Si": [2.49, 2.49, 2.5, 2.5, 2.7, 2.7], "Ni": [2.5, 2.57, 2.57, 2.88, 2.88]}, "guest_Voronoi_volume_A3": 13.5, "largest_move_of_the_host_A": 0.2, "guest_Bader_charge_e": 2.09, "segregation_energy_eV": -0.68}}, {"form": "in place of Ni, 2.7 Å from the plane", "such_places_per_nm2": 12.05, "r²SCAN": {"site_without_the_guest": {"neighbours": "6 Si at a mean 2.33 Å and 5 Ni at a mean 2.80 Å", "Voronoi_volume_A3": 11.6}, "guest_to_neighbours_A": {"Si": [2.39, 2.49, 2.5, 2.53, 2.53, 2.57], "Ni": [2.52, 2.66, 2.69, 2.82, 3.01]}, "guest_Voronoi_volume_A3": 13.2, "largest_move_of_the_host_A": 0.23, "guest_Bader_charge_e": 2.11, "segregation_energy_eV": -0.08}}, {"form": "in place of Ni, 3.1 Å from the plane", "such_places_per_nm2": 12.05, "r²SCAN": {"site_without_the_guest": {"neighbours": "6 Si at a mean 2.33 Å and 4 Ni at a mean 2.68 Å", "Voronoi_volume_A3": 11.5}, "guest_to_neighbours_A": {"Si": [2.42, 2.47, 2.47, 2.53, 2.53, 2.57], "Ni": [2.56, 2.59, 2.67, 2.67]}, "guest_Voronoi_volume_A3": 13.1, "largest_move_of_the_host_A": 0.19, "guest_Bader_charge_e": 2.11, "segregation_energy_eV": -0.03}}, {"form": "in place of Ni, on the plane (the tightest site)", "such_places_per_nm2": 6.02, "r²SCAN": {"site_without_the_guest": {"neighbours": "6 Si at a mean 2.30 Å and 5 Ni at a mean 2.80 Å", "Voronoi_volume_A3": 11.2}, "guest_to_neighbours_A": {"Si": [2.4, 2.4, 2.44, 2.44, 2.56, 2.56], "Ni": [2.49, 2.61, 2.61, 3.02, 3.02]}, "guest_Voronoi_volume_A3": 12.8, "largest_move_of_the_host_A": 0.21, "guest_Bader_charge_e": 2.14, "segregation_energy_eV": -0.02}}], "lowest_form": {"segregation_energy_eV": {"r²SCAN": -0.68, "PBEsol": -0.67, "RPBE": -0.58}, "agreement": "The methods agree on the sign. In r²SCAN, PBEsol and RPBE the boundary binds the guest. They span 0.10 eV, or 15% of the largest."}, "cohesion": {"method": "The cell is parted at the weakest cut that was found for the clean boundary (others may be as weak) by 13 Å of vacuum, with a dipole correction, and relaxed. The change in the work of separation is the guest's energy on the faces less that in its lowest form at the boundary (Rice and Wang's measure), so a positive one strengthens it and a negative one embrittles it. This is ideal brittle parting, with no plasticity, and it matters only as far as the guest gathers there. r²SCAN relaxed 3 of the potential's forms on the faces.", "lab_check": "Too few measurements could be compared to pass or fail our changes to cohesion in conducting compounds. r²SCAN had the right sign for 0 of 2 guests that mechanical tests find to strengthen NiAl's boundaries, or for 2 of 2 with the guest left where the cut finds it. No other compound was checked.", "with_the_guest_in_its_lowest_form_on_or_just_under_either_face": {"form": "in place of Ni, 0.3 Å beyond the outermost plane of a face that ends in Si", "r²SCAN": {"site_without_the_guest": {"neighbours": "5 Si at a mean 2.28 Å and 4 Ni at a mean 2.76 Å"}, "guest_off_that_site_A": 1.36, "guest_to_neighbours_A": {"Ni": [2.44, 2.69], "Si": [2.52, 2.61, 2.65, 2.68, 2.99]}, "largest_move_of_the_host_A": 0.38, "guest_Bader_charge_e": 1.54, "change_in_work_function_eV": -0.15, "segregation_energy_eV": -1.44}, "change_in_work_of_separation_eV_per_guest": {"r²SCAN": -0.75, "PBEsol": -0.86, "RPBE": -0.61}, "at_this_coverage": {"r²SCAN": {"J_m2": -0.18, "percent_of_the_clean_work": -5.7}}, "agreement": "The methods agree on the sign. In r²SCAN, PBEsol and RPBE it lowers the work of separation of the boundary. They span 0.25 eV, or 29% of the largest."}, "with_the_guest_left_where_that_cut_finds_it": {"form": "0.3 Å beyond the outermost plane of a face that ends in Si, with one Ni site left empty 1.5 Å away", "r²SCAN": {"site_without_the_guest": {"neighbours": "5 Si at a mean 2.30 Å and 4 Ni at a mean 2.67 Å"}, "guest_off_that_site_A": 1.54, "guest_to_neighbours_A": {"Ni": [2.38, 2.62], "Si": [2.55, 2.61, 2.64, 2.83, 2.83]}, "largest_move_of_the_host_A": 0.24, "guest_Bader_charge_e": 1.57, "change_in_work_function_eV": -0.12, "segregation_energy_eV": -1.43}, "change_in_work_of_separation_eV_per_guest": {"r²SCAN": -0.74, "PBEsol": -0.83, "RPBE": -0.56}, "at_this_coverage": {"r²SCAN": {"J_m2": -0.18, "percent_of_the_clean_work": -5.7}}, "agreement": "The methods agree on the sign. In r²SCAN, PBEsol and RPBE it lowers the work of this parting, which isn't the easiest. They span 0.27 eV, or 33% of the largest."}}, "structure": {"about": "The lowest form at the boundary, relaxed in r²SCAN, in Å, from the guest outwards. The boundary is normal to z.", "cell": [[5.111, 6.496, 0.0], [-5.111, 6.496, 0.0], [0.0, 0.0, 28.746]], "atoms": "Al 0.00 0.00 0.00; Si -1.79 1.38 1.06; Si 1.78 1.38 -1.06; Si -0.92 -2.10 0.98; Si 0.92 -2.10 -0.98; Ni 0.00 2.50 0.00; Ni -2.49 -0.62 0.01; Ni 2.49 -0.62 -0.02; Si 1.69 -0.29 2.09; Si -1.69 -0.29 -2.09; Ni -0.04 1.05 2.68; Ni 0.04 1.05 -2.69; Ni 0.05 -1.63 3.03; Ni -0.05 -1.63 -3.04; Si 0.99 2.98 1.96; Si -0.99 2.98 -1.97; Si 3.43 1.26 0.97; Si -3.43 1.26 -0.97; Ni 0.00 -4.00 0.00; Si -3.52 -0.29 1.98; Si 3.52 -0.29 -1.99; Ni 2.53 3.21 0.02; Ni -2.53 3.21 -0.03; Si 1.01 -3.54 1.96; Si -1.01 -3.54 -1.97; Si -1.61 -0.34 3.86; Si 1.61 -0.34 -3.86; Ni 2.54 1.61 3.10; Ni -2.54 1.61 -3.11; Ni -2.49 -2.22 2.75; Ni 2.49 -2.22 -2.75; Ni -2.60 1.60 3.15; Ni 2.60 1.60 -3.15; Ni 2.64 -2.24 2.77; Ni -2.64 -2.24 -2.77; Si -0.90 4.54 0.95; Si 0.90 4.54 -0.95; Si -0.89 2.90 3.88; Si 0.89 2.90 -3.89; Si 0.92 1.27 4.81; Si -0.92 1.27 -4.82; Si 3.51 -0.33 3.88; Si -3.51 -0.33 -3.88; Si -0.90 -3.57 3.87; Si 0.90 -3.57 -3.87; Si 1.64 -1.98 4.83; Si -1.63 -1.98 -4.83; Ni -0.03 -0.68 5.60; Ni 0.03 -0.68 -5.60; Ni 0.05 4.84 3.07; Ni -0.05 4.84 -3.07; Ni -0.05 -5.44 2.71; Ni 0.05 -5.44 -2.71; Si -3.47 -1.98 4.83; Si 3.47 -1.98 -4.83; Ni 0.00 6.43 0.00; Ni 2.52 -0.10 5.95; Ni -2.52 -0.10 -5.96; Ni -2.59 -0.09 5.94; Ni 2.59 -0.09 -5.95; Ni -2.52 2.57 5.61; Ni 2.52 2.57 -5.61; Ni 2.60 2.57 5.61; Ni -2.60 2.57 -5.61; Ni 0.05 3.15 5.97; Ni -0.05 3.15 -5.97; Ni 0.04 -3.34 5.96; Ni -0.04 -3.34 -5.96; Si -0.92 1.21 6.72; Si 0.92 1.21 -6.73; Si 0.90 -5.22 4.83; Si -0.90 -5.22 -4.83; Si -1.64 -2.04 6.72; Si 1.64 -2.04 -6.72; Si 0.91 -0.43 7.69; Si -0.91 -0.43 -7.69; Si 3.48 -2.04 6.73; Si -3.47 -2.04 -6.73; Ni -0.03 5.82 5.61; Ni 0.04 5.81 -5.61; Si 1.65 2.82 7.69; Si -1.65 2.82 -7.69; Si -0.92 -5.29 6.73; Si 0.92 -5.29 -6.73; Si 1.65 -3.67 7.69; Si -1.65 -3.67 -7.69; Si -4.19 -0.43 7.69; Si 4.19 -0.43 -7.69; Ni -0.04 -2.38 8.47; Ni 0.04 -2.38 -8.47; Ni -2.51 0.87 8.46; Ni 2.51 0.87 -8.46; Ni 2.60 0.87 8.46; Ni -2.60 0.87 -8.46; Ni 0.04 1.46 8.80; Ni -0.04 1.46 -8.80; Ni 2.52 -1.79 8.80; Ni -2.52 -1.79 -8.80; Ni -2.59 -1.79 8.80; Ni 2.59 -1.79 -8.80; Ni -0.03 4.12 8.47; Ni 0.04 4.12 -8.47; Si -0.91 -0.49 9.59; Si 0.91 -0.49 -9.59; Si -1.65 2.76 9.59; Si 1.65 2.76 -9.59; Ni 0.04 -5.04 8.80; Ni -0.04 -5.04 -8.80; Si -1.65 -3.74 9.59; Si 1.65 -3.74 -9.60; Si 4.20 -0.49 9.59; Si -4.20 -0.49 -9.60; Si 1.63 1.12 10.54; Si -1.62 1.11 -10.54; Si 0.93 -2.13 10.54; Si -0.93 -2.13 -10.55; Si -3.48 1.12 10.54; Si 3.49 1.12 -10.54; Si 0.94 4.36 10.54; Si -0.93 4.36 -10.55; Ni -0.04 2.44 11.31; Ni 0.04 2.44 -11.31; Ni -2.51 -0.81 11.31; Ni 2.52 -0.81 -11.31; Ni 2.60 -0.81 11.31; Ni -2.59 -0.81 -11.31; Ni 0.06 -0.26 11.69; Ni -0.06 -0.26 -11.70; Ni -0.04 -4.06 11.31; Ni 0.04 -4.06 -11.31; Ni 2.50 2.98 11.69; Ni -2.50 2.98 -11.70; Ni -2.61 2.98 11.69; Ni 2.62 2.98 -11.70; Si -1.57 1.06 12.41; Si 1.57 1.06 -12.41; Si -0.99 -2.18 12.41; Si 0.99 -2.18 -12.41; Si 3.54 1.06 12.41; Si -3.54 1.06 -12.41; Si -0.99 4.31 12.41; Si 0.99 4.31 -12.41; Ni 0.06 6.23 11.69; Ni -0.06 6.23 -11.69; Si 1.68 -0.47 13.42; Si -1.68 -0.47 -13.42; Si 0.88 2.78 13.42; Si -0.88 2.78 -13.42; Si -3.43 -0.47 13.42; Si 3.43 -0.47 -13.42; Si 0.88 -3.71 13.42; Si -0.88 -3.71 -13.42; Ni 0.00 0.86 14.37; Ni 0.00 -1.74 14.37; Ni -2.56 1.51 14.37; Ni 2.56 1.51 14.37; Ni -2.56 -2.39 14.37; Ni 2.56 -2.39 14.37; Ni 0.00 4.75 14.37; Ni 0.00 -5.64 14.37"}, "run_times": ["relaxations with the learned potential PET-MAD, which propose the guest's sites, 3 runs (96 to 160 atoms): 132 to 167 s each on 16 vCPUs (AMD EPYC, Intel Xeon).", "r²SCAN relaxation, 8 runs (96 to 160 atoms): 98 to 801 s each on 8 vCPUs (AMD EPYC, Intel Xeon).", "r²SCAN single point, with a search for lower electronic states, in the DFT code, 2 runs (96 atoms): 336 to 521 s each on 8 vCPUs (AMD EPYC).", "PBEsol stresses of the perfect crystal, for its lattice, in the DFT code (8 atoms): 54 s on 16 vCPUs (AMD EPYC).", "PBEsol single point, with a search for lower electronic states, in the DFT code, 2 runs (96 atoms): 165 to 228 s each on 8 vCPUs (AMD EPYC).", "RPBE stresses of the perfect crystal, for its lattice, in the DFT code (8 atoms): 49 s on 16 vCPUs (AMD EPYC).", "RPBE single point, with a search for lower electronic states, in the DFT code, 2 runs (96 atoms): 156 to 165 s each on 8 vCPUs (AMD EPYC).", "r²SCAN single point, with a search for lower electronic states, in the DFT code, 2 runs (160 atoms): 39 to 70 s each on one H200.", "r²SCAN single point, with a search for lower electronic states, in the DFT code, 6 runs (160 atoms): 922 to 1,838 s each on 16 vCPUs (AMD EPYC, AMD EPYC 9755, Intel Xeon).", "PBEsol single point, with a search for lower electronic states, in the DFT code (160 atoms): 252 s on 16 vCPUs (AMD EPYC 9R45).", "PBEsol single point, with a search for lower electronic states, in the DFT code, 2 runs (160 atoms): 21 to 27 s each on one H200.", "RPBE single point, with a search for lower electronic states, in the DFT code (160 atoms): 375 s on 16 vCPUs (Intel Xeon).", "RPBE single point, with a search for lower electronic states, in the DFT code, 2 runs (160 atoms): 23 to 34 s each on one H200.", "r²SCAN relaxation (160 atoms): 13 s on one H200.", "r²SCAN relaxation, 4 runs (160 atoms): 256 to 538 s each on 16 vCPUs (AMD EPYC, Intel Xeon).", "PBEsol single point, with a search for lower electronic states, in the DFT code, 2 runs (160 atoms): 27 to 28 s each on one H100.", "RPBE single point, with a search for lower electronic states, in the DFT code, 2 runs (160 atoms): 30 to 33 s each on one H100."]}